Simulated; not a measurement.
{"formula": "Cs2NaInP2", "space_group": "Ibam", "property": "spin–orbit splittings at the band edges", "method": {"name": "r²SCAN with spin–orbit coupling", "program": "dft", "known_error": "In our tests on 11 semiconductors with no atom heavier than tellurium, r²SCAN's split-off energies were typically 5% under the measured ones (in Carrier and Wei, arXiv:cond-mat/0403409), while its gaps are usually too narrow, and its spin splittings have had only one test against measurement (Sakano et al., arXiv:1205.3005)."}, "notes": ["The bands, and so the gap, were made self-consistent with spin–orbit coupling, with no atom moved.", "The crystal has an inversion, which with time reversal keeps every level twofold, so no band's spins are split.", "Coordinates of k are in the reciprocal axes of the conventional cell.", "The remaining notes are on the crystal's structure and ground state.", "The gap in r²SCAN+rVV10 is typically 20 to 30% too narrow, by our tests."], "structure": {"cell": {"a": 6.792, "b": 16.158, "c": 6.7}, "sites": [["Cs", "8j", 0.2297, 0.1769, 0], ["Na", "4a", 0, 0, 0.25], ["In", "4b", 0.5, 0, 0.25], ["P", "8j", 0.2139, 0.4114, 0]], "relaxed_in": "r²SCAN+rVV10", "starting_structure": "a calculated one, made by putting other elements into a structure from the Materials Project or the Crystallography Open Database and relaxing it with the learned potential PET-OMat"}, "values": {"r²SCAN_gap_without_the_coupling_eV": 1.68, "r²SCAN_gap_with_the_coupling_eV": 1.67, "valence_top_at": "zone-boundary point k = (0, 1, 0)", "conduction_bottom_at": "Γ", "valence_spin_splitting_meV": 0, "valence_spin_splitting_coefficient_α_eV_Å": 0, "conduction_spin_splitting_meV": 0, "conduction_spin_splitting_coefficient_α_eV_Å": 0}, "ground_state": {"method": "r²SCAN+rVV10", "program": "dft", "energy_above_hull_meV_per_atom": 0, "magnetic_order": "none"}, "notes_on_the_results": {"notes": ["Without the coupling, neither edge is a threefold level that lies clear of the other bands, so no split-off energy is given."]}, "run_times": {"this_property": ["r²SCAN single point, 2 runs (12 atoms): 10 s (32 k-points) and 29 s (120 k-points) on 4 vCPUs (Intel Xeon).", "r²SCAN single point with band energies (12 atoms, 32 k-points, bands at 60 k-points): 11 s on 16 vCPUs (Intel Xeon).", "r²SCAN single point with band energies, 2 runs (12 atoms, 32 k-points): 11 s (bands at 8 k-points) and 27 s (bands at 26 k-points) on 4 vCPUs (Intel Xeon).", "r²SCAN+SOC single point with band energies (12 atoms, 32 k-points, with a search for the band edges over many further k-points): 17 s on 16 vCPUs (Intel Xeon).", "Together these used 13 vCPU-minutes."]}}